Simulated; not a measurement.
{"formula": "Ca2AlCrO5", "space_group": "Ima2", "property": "band gap and magnetic moments under pressure", "method": {"name": "r²SCAN+U (U = 1 eV on Cr), from cells of slightly less and more volume with the shape and atoms relaxed, at 0 K", "program": "dft", "known_error": "In our tests of r²SCAN on nine mostly stiff crystals without moments, the gap's dE/d ln V was on average 1.0 eV from the measured one and its dE/dP 7 meV per GPa, though a soft crystal's error per GPa can be many times that, and those tests say nothing of a magnet's slopes."}, "notes": ["The remaining notes are on the crystal's structure and ground state.", "In our tests on oxides, the gap in r²SCAN with a U missed measured ones by 0.5 eV on average, and was about as often too wide as too narrow.", "r²SCAN+U can choose the wrong magnetic order, or give one to a crystal that really has none."], "structure": {"cell": {"a": 14.132, "b": 5.616, "c": 5.336}, "sites": [["Ca", "8c", 0.1078, 0.031, 0], ["Al", "4b", 0.25, 0.578, 0.0391], ["Cr", "4a", 0, 0, 0.4906], ["O", "4b", 0.25, 0.6477, 0.3687], ["O", "8c", 0.0151, 0.7471, 0.243], ["O", "8c", 0.144, 0.0686, 0.474]], "relaxed_in": "r²SCAN+U (U = 1 eV on Cr)", "starting_structure": "a calculated one from the Materials Project"}, "values": {"gap_slope_with_pressure_meV_per_GPa": 7.9, "gap_slope_with_log_volume_eV": -1.17, "least_direct_gap_slope_with_log_volume_eV": -2.02, "log_moment_slope_with_log_volume": 0.19, "hydrostatic_bulk_modulus_GPa": 148}, "ground_state": {"method": "r²SCAN+U", "program": "dft", "energy_above_hull_meV_per_atom": 2, "band_gap_eV": 2.62, "magnetic_order": "antiferromagnetic"}, "notes_on_the_results": {"notes": ["With 2% less and more volume (steps of 0.02 in ln V), and the shape and atoms relaxed, in the same magnetic order, the pressure changes by +3.09 and −2.84 GPa, which is a bulk modulus of 148 GPa. Each 1% of volume changes a by 0.37%, b by 0.26% and c by 0.37%.", "The r²SCAN+U gap changes by +23 meV when squeezed and by −23 meV when stretched, so dE/d ln V is −1.17 eV and dE/dP is 7.9 meV per GPa.", "The least direct gap changes by +40 meV when squeezed and by −41 meV when stretched, so its dE/d ln V is −2.02 eV and its dE/dP is 13.6 meV per GPa.", "The integral of the spin density's size, which is 0.34 μB per atom, changes by −0.37% when squeezed and by +0.37% when stretched, so d ln m/d ln V is 0.19."]}, "run_times": {"this_property": ["r²SCAN+U relaxation in a fixed cell, 6 runs (18 atoms, 200 k-points, spin-polarised): from 37 s (2 steps) to 81 s (5 steps) on 16 vCPUs (AMD EPYC), summing to 5.7 min.", "r²SCAN+U single point with band energies, 3 runs (18 atoms, 200 k-points, bands at 64 k-points, spin-polarised): 33 to 45 s each on 16 vCPUs (AMD EPYC), summing to 1.9 min.", "Together these used 2.0 vCPU-hours."]}}